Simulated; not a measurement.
{"formula": "Y2(CN2)3", "space_group": "C2/m", "property": "Raman spectrum", "method": {"name": "harmonic modes at Γ, from force constants, Born charges and Raman tensors by perturbation theory in r²SCAN, with Placzek's formula for a powder's areas at 532 nm and 300 K, off resonance", "program": "The DFT code, with our own scripts for the modes, their symmetries and their areas", "known_error": "In our tests on 40 insulators, half of 110 measured Raman lines were met within 1.4%, and nine in ten within 7%; the line of largest area was the one that is measured strongest in 8 of 10 crystals (whose spectra we took from memory), and no efficiency was set against a measured one."}, "notes": ["Strongest means of largest area. Widths aren't calculated, and a narrow line may stand taller.", "Only a few kinds of bond are examined in naming a mode's motion, so it may also stretch others.", "The remaining notes are on the crystal's structure and ground state.", "The gap in r²SCAN is typically 20 to 30% too narrow, by our tests."], "caution": "Some of these results are doubtful; see the notes after them.", "values": {"lines_allowed_by_symmetry": 15, "strongest_line_cm-1": 242, "strongest_line_percent_of_area": 18, "strongest_line_efficiency_1e-9_per_cm_per_sr": 300, "total_efficiency_1e-9_per_cm_per_sr": 1600, "lines": [{"frequency_cm-1": 110, "symmetry": "Bg", "area_percent_of_strongest": 13, "kinetic_energy_and_motion": "Y 85%"}, {"frequency_cm-1": 123, "symmetry": "Ag", "area_percent_of_strongest": 3, "kinetic_energy_and_motion": "Y 78%, N 15%"}, {"frequency_cm-1": 188, "symmetry": "Bg", "area_percent_of_strongest": 91, "kinetic_energy_and_motion": "N 98%; turns CN₂ groups"}, {"frequency_cm-1": 208, "symmetry": "Ag", "area_percent_of_strongest": 88, "kinetic_energy_and_motion": "N 68%, Y 26%"}, {"frequency_cm-1": 242, "symmetry": "Ag", "area_percent_of_strongest": 100, "kinetic_energy_and_motion": "Y 65%, N 35%; stretches Y–N"}, {"frequency_cm-1": 267, "symmetry": "Ag", "area_percent_of_strongest": 3, "kinetic_energy_and_motion": "N 57%, C 22%, Y 21%; shifts CN₂ groups"}, {"frequency_cm-1": 288, "symmetry": "Bg", "area_percent_of_strongest": 25, "kinetic_energy_and_motion": "N 62%, C 26%; shifts CN₂ groups"}, {"frequency_cm-1": 308, "symmetry": "Ag", "area_percent_of_strongest": 33, "kinetic_energy_and_motion": "N 65%, C 28%; shifts CN₂ groups"}, {"frequency_cm-1": 329, "symmetry": "Bg", "area_percent_of_strongest": 51, "kinetic_energy_and_motion": "N 93%; turns CN₂ groups"}, {"frequency_cm-1": 360, "symmetry": "Ag", "area_percent_of_strongest": 57, "kinetic_energy_and_motion": "N 97%; turns CN₂ groups"}, {"frequency_cm-1": 662, "symmetry": "Ag", "area_percent_of_strongest": 1, "kinetic_energy_and_motion": "C 64%, N 36%; bends CN₂ groups"}, {"frequency_cm-1": 687, "symmetry": "Bg", "area_percent_of_strongest": "<1", "kinetic_energy_and_motion": "C 64%, N 36%; bends CN₂ groups"}, {"frequency_cm-1": 1336, "symmetry": "Ag", "area_percent_of_strongest": 22, "kinetic_energy_and_motion": "N 99%; stretches C–N symmetrically"}, {"frequency_cm-1": 1357, "symmetry": "Ag", "area_percent_of_strongest": 34, "kinetic_energy_and_motion": "N 100%; stretches C–N symmetrically"}, {"frequency_cm-1": 2074, "symmetry": "Ag", "area_percent_of_strongest": 26, "kinetic_energy_and_motion": "C 71%, N 29%; stretches C–N antisymmetrically"}], "optical_modes_by_where_symmetry_allows_them": {"Raman": "10Ag + 5Bg", "infrared": "5Au + 10Bu"}, "mean_electronic_permittivity": 4.21}, "structure": {"cell": {"a": 14.299, "b": 3.779, "c": 5.22, "beta": 95.95}, "sites": [["Y", "4i", 0.1342, 0, 0.5704], ["C", "2a", 0, 0, 0], ["C", "4i", 0.3284, 0, 0.9057], ["N", "4i", 0.0118, 0, 0.2354], ["N", "4i", 0.31, 0, 0.6682], ["N", "4i", 0.3434, 0, 0.1377]], "relaxed_in": "r²SCAN", "starting_structure": "a calculated one from the Materials Cloud three-dimensional crystals database, as copied in the data set Massive Atomic Diversity"}, "ground_state": {"method": "r²SCAN", "program": "dft", "energy_above_hull_meV_per_atom": 0, "magnetic_order": "none"}, "notes_on_the_results": {"notes": ["The line at 188 cm⁻¹ is 91% as strong as the strongest, so a small error could make them change places.", "In the vibration at 242 cm⁻¹, with the largest move of an atom taken as 0.1 Å, the first-order changes of length include −0.13 to +0.17 Å for Y–N (2.34 to 2.51 Å long, and changing most at 2.51).", "For the three strongest lines, the sites with at least 15% of the kinetic energy are: Y (65%) in the Ag line at 242 cm⁻¹; N1 (92%) in the Bg line at 188 cm⁻¹; N3 (58%) and Y (26%) in the Ag line at 208 cm⁻¹. An element's sites are numbered in the structure's order.", "With a least direct gap of only 2.97 eV in r²SCAN, the Raman strengths are rough, and in our test a gap of 1.2 eV gave ZnO the wrong strongest line. They grow fast as a gap narrows, so any error in the gap shows in them, and a laser of 2.33 eV that is near the real gap, or above it, gives other strengths, by resonance.", "A separate calculation of its harmonic spectrum, by frozen waves, found no imaginary mode at its own wavevectors."]}, "run_times": {"this_property": ["r²SCAN DFPT Γ-point phonons, permittivity and Born charges with their ground state (11 atoms, 135 k-points, further k-points of its own for the field's response): 19 s on 16 vCPUs (AMD EPYC).", "r²SCAN DFPT Raman tensors and χ⁽²⁾ with their ground state (11 atoms, 180 k-points, 294-point k-mesh for the density and further k-points of its own for the field's response): 47 s on 16 vCPUs (Intel Xeon).", "Together these used 18 vCPU-minutes."]}}